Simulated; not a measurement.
{"material": "amorphous Si₆₈H₂₀N₁₂ at 2.341 g/cm³", "nominal_atomic_percent": {"H": 20.0, "N": 12.0, "Si": 68.0}, "how_its_cells_were_made": "Learned potentials (NEPs) cooled 6 melts of about 116 atoms (starting temperature 2700 to 3100 K) at 5.9 to 27 K/ps, at the stated density. Of several coolings of each, the amorphous one of lowest energy was annealed by the learned potential PET-MAD. The amorphous ones were 6 from NEP89. VASP, in r²SCAN+rVV10 without spin, then relaxed each glass's atoms at 0 K. Springs hindered gas molecules from forming while it was hot. The density is an input. So fast a quench leaves far more dangling bonds than a real film has, and the composition may really crystallise or unmix.", "cell": "Number 4 of 6. One cell's values scatter about the glass's.", "atoms_in_the_cell": {"H": 24, "N": 14, "Si": 81}, "structure": {"method": "A learned potential's quench, last relaxed in r²SCAN+rVV10 by our DFT code.", "cubic_cell_side_angstrom": 12.096, "positions_angstrom": {"H": [[0.44, 5.57, 3.04], [7.65, 7.42, 2.38], [5.2, 6.97, 6.15], [3.26, 5.13, 6.84], [8.94, 3.21, 3.78], [11.99, 4.85, 1.35], [2.0, 2.67, 10.67], [2.33, 6.62, 1.38], [6.12, 6.15, 0.12], [6.75, 11.63, 4.09], [4.12, 4.21, 8.86], [3.06, 1.58, 4.5], [2.59, 1.53, 2.14], [5.12, 11.51, 5.64], [5.87, 5.66, 7.62], [5.57, 6.56, 9.85], [2.28, 3.97, 1.95], [0.02, 7.18, 1.3], [4.3, 5.04, 1.14], [3.44, 2.89, 0.42], [7.65, 4.74, 5.53], [4.7, 7.18, 1.78], [5.25, 7.95, 8.09], [3.23, 12.02, 5.52]], "N": [[2.56, 2.22, 6.97], [11.93, 4.15, 10.97], [9.87, 1.02, 2.6], [2.69, 5.03, 11.19], [10.46, 1.05, 11.83], [6.3, 8.73, 0.53], [4.05, 7.62, 11.38], [1.51, 4.52, 8.82], [5.53, 10.02, 10.41], [0.5, 2.35, 0.84], [3.08, 6.67, 8.97], [9.95, 3.34, 1.0], [1.33, 7.45, 11.15], [7.83, 1.43, 0.71]], "Si": [[7.19, 11.81, 8.28], [10.03, 8.02, 11.41], [9.02, 5.86, 11.53], [5.34, 2.1, 2.67], [2.79, 6.66, 10.67], [4.84, 0.11, 1.53], [0.3, 4.19, 7.59], [10.33, 9.44, 1.08], [5.35, 9.04, 3.66], [10.97, 11.82, 3.06], [5.73, 5.18, 3.23], [0.68, 5.75, 5.93], [7.75, 1.83, 7.42], [10.94, 5.4, 10.21], [9.21, 11.34, 9.3], [4.05, 9.13, 10.48], [1.93, 9.79, 1.31], [1.48, 4.02, 10.45], [6.89, 2.9, 1.04], [5.8, 2.02, 6.17], [5.87, 3.42, 11.07], [3.79, 8.14, 8.4], [0.44, 0.87, 9.66], [5.28, 7.35, 0.43], [8.04, 6.14, 5.15], [12.09, 11.0, 1.2], [5.25, 10.03, 5.7], [7.15, 9.85, 6.97], [4.7, 1.68, 9.94], [2.35, 7.16, 5.01], [8.64, 9.28, 10.16], [3.94, 1.33, 7.58], [7.6, 4.61, 10.08], [9.69, 10.08, 3.96], [9.54, 5.9, 3.33], [8.95, 1.72, 3.93], [7.95, 8.05, 8.28], [11.52, 7.57, 6.52], [3.58, 5.56, 3.85], [3.94, 4.21, 12.06], [6.72, 1.02, 4.2], [10.72, 10.65, 7.65], [3.21, 9.16, 6.45], [3.65, 10.48, 2.74], [3.71, 0.42, 11.56], [11.57, 3.71, 0.52], [8.76, 4.57, 1.38], [8.94, 3.0, 9.05], [2.62, 2.77, 5.28], [0.39, 0.59, 4.52], [1.36, 7.59, 0.81], [7.12, 11.91, 0.83], [2.35, 11.43, 4.48], [3.4, 11.17, 8.01], [11.65, 0.43, 6.67], [1.11, 9.99, 5.86], [9.52, 1.66, 1.02], [9.07, 10.72, 6.02], [5.74, 6.98, 4.77], [0.14, 9.0, 8.28], [0.11, 0.91, 12.04], [8.48, 10.5, 2.06], [11.96, 7.54, 10.19], [5.23, 11.43, 9.46], [10.56, 8.13, 3.06], [7.04, 8.77, 2.11], [9.42, 6.71, 7.02], [6.56, 6.24, 8.8], [6.86, 9.91, 11.49], [2.46, 10.57, 11.28], [11.63, 4.99, 4.07], [0.93, 1.99, 7.65], [3.05, 5.09, 8.3], [4.79, 3.48, 4.55], [0.34, 8.29, 4.45], [10.19, 1.16, 10.11], [0.56, 2.88, 4.18], [9.46, 0.98, 6.05], [1.39, 10.85, 9.23], [10.2, 4.72, 8.1], [1.61, 2.64, 2.14]]}}, "density": {"method": "It's an input.", "g_per_cm3": 2.34}, "pressure": {"method": "The static pressure at that density, in r²SCAN+rVV10 by our DFT code.", "known_error": "It was within 1.5 GPa of VASP's in 19 films. It depends on the quench, and isn't a prediction of a deposited film's stress.", "gpa": 3.3}, "thermal_conductivity": {"method": "Calculated by the harmonic theory of Allen and Feldman, in r²SCAN+rVV10 without spin, by our plane-wave PAW DFT code. That relaxed the cell's atoms again at its volume, to 0.003 eV/Å, and found its force constants by perturbation theory, at 500 eV and the k-point (¼, ¼, ¼). They were interpolated to 4×4×4 wavevectors. The long-ranged forces of the Born charges are left out in this cell, where the filled and empty levels at that k-point, which may be a defect's, lie within 0.5 eV, and the levels there are smeared by 0.05 eV. A mode's diffusivity sums its couplings to the others by the heat flux, and we gave that sum's delta function a Gaussian's standard deviation of 1.2 meV, which is four spacings of the lower half of the modes. The modes have Bose–Einstein statistics, and the structure is frozen at every temperature. Anharmonicity, the long free paths of sound waves, any electrons' heat and a film's interfaces are left out.", "known_error": "It failed its check, and can read far too low. For 17 films of silicon nitride, silicon and carbon at room temperature, it gave a median 0.7 of the measured value, and 0.4 to 1.0 for eight in ten. It told them apart no better than one constant does. Hydrogenated silicon came out at a third of the measured value, and a bulk diamond-like carbon at under a tenth. Three carbon films read 0.8 to 1.5 at room temperature, and 0.4 to 0.9 at 100 K.", "cautions": ["Some of these results are doubtful; see the notes after them."], "at_300_k_w_per_m_k": 0.65, "along_x_y_and_z_at_300_k_w_per_m_k": [0.649, 0.669, 0.631], "by_temperature_w_per_m_k": {"100 K": 0.383, "150 K": 0.504, "200 K": 0.576, "250 K": 0.621, "300 K": 0.65, "400 K": 0.683, "500 K": 0.7, "600 K": 0.71}, "notes_on_the_results": {"cautions": ["In this cell, halving or doubling the Gaussian changes the value at 100 K by 11%."]}}, "run_times": ["r²SCAN+rVV10 relaxation, perturbation theory and Allen–Feldman sums in our DFT code (119 atoms): 1,689 s on 16 vCPUs (AMD EPYC)."]}